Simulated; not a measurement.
{"material": "amorphous Ge₀.₉Hf₀.₁O₁.₂₂N₀.₅₂ on 4H-SiC", "family": "amorphous insulators on GaN and silicon carbide", "design": {"channel": "4H-SiC", "host": "Ge", "guest": "Hf", "share": 0.1, "nitrogen": 0.3}, "what": "one cell of amorphous Ge₀.₉Hf₀.₁O₁.₂₂N₀.₅₂", "formula": "Hf4Ge38N22O51", "method": "Quenched from the melt with the learned potential PET-MAD, which also gave the vibrations, and relaxed with its cell in r²SCAN (our DFT code). The gap with vibrations is from one snapshot, so its difference from the gap at rest is noisy. A gap is at Γ. It passes over one filled level for every 20 anions, and up to as many empty ones that are spread over fewer than ten atoms. The optical permittivity is from r²SCAN in VASP.", "check_against_measurements": {"summary": "Barriers for holes were compared with 18 photoemission values from three groups, mostly of simple oxides on GaN. A change of insulator within one group's values was 0.63 eV off, against 1.03 eV for predicting no change, but among the metal oxides alone it was hardly better than predicting no change. Barriers for electrons failed the same check (1.6 eV off, no better than no change), and oxynitrides, the interface's own dipole and the other properties are unchecked.", "properties": {"barrier for holes": {"bar": "missed, with an error in a change of 0.63 eV, where 0.5 was allowed and predicting no change gives 1.03", "least_change_taken_as_resolved": "0.65 eV"}}, "failed": {"barrier for electrons": "an error in a change of 1.63 eV, against a bar of 0.50 and 1.60 for predicting no change"}}, "caveats": ["By our own rule, a cell is partly crystallised if its cations' strongest Bragg peak is over half a perfect crystal's. Glassy ones have 0.15 to 0.4 of it, and some lie between.", "The hybrid's gaps of these glasses can miss those of real films by about 2 eV either way. Silica's is 9.9 eV against a measured 8.9 (Afanas'ev and Stesmans, 2000), and MgO's barriers on GaN are 2.3 eV for holes and 0.1 for electrons, against a measured 1.2 and 2.8 (Supardan and colleagues, 2019)."], "caution": "Some of these results are doubtful; see the notes after them.", "quench_ps": 15.0, "partly_crystallised": false, "density_g_cm3": 4.426, "optical_permittivity_zz": 3.254, "gap_ev": {"r2scan": 2.778, "hse06": 3.799, "dielectric_dependent_pbe0": 5.075, "dielectric_dependent_pbe0_with_vibrations": 4.796}, "cations": {"Ge": {"anions_around": 4.026, "median_bond_angstrom": 1.794}, "Hf": {"anions_around": 6.0, "median_bond_angstrom": 2.122}}, "largest_force_left_ev_angstrom": 0.04, "structure_from_learned_potential": {"lattice_angstrom": [[12.032, 0.0, 0.0], [0.0, 12.032, 0.0], [0.0, 0.0, 12.032]], "sites_fractional": [["N", 0.1654, 0.8008, 0.131], ["O", 0.7199, 0.8246, 0.3161], ["O", 0.2477, 0.6622, 0.945], ["N", 0.398, 0.2528, 0.0181], ["Ge", 0.9134, 0.7693, 0.8934], ["Ge", 0.4259, 0.2747, 0.8703], ["Ge", 0.5079, 0.647, 0.4559], ["Ge", 0.2807, 0.7422, 0.3953], ["N", 0.619, 0.7292, 0.1148], ["O", 0.8326, 0.4179, 0.7996], ["O", 0.9596, 0.3232, 0.5699], ["Ge", 0.6993, 0.3879, 0.0951], ["O", 0.167, 0.2165, 0.6112], ["O", 0.8403, 0.8988, 0.8946], ["Ge", 0.8905, 0.4557, 0.5367], ["Ge", 0.0268, 0.7427, 0.1567], ["Ge", 0.2061, 0.5119, 0.4682], ["O", 0.8246, 0.0078, 0.3582], ["O", 0.2235, 0.5164, 0.1388], ["Ge", 0.353, 0.6892, 0.652], ["O", 0.418, 0.3622, 0.3046], ["Ge", 0.1051, 0.4819, 0.2198], ["O", 0.1666, 0.2219, 0.388], ["Ge", 0.8264, 0.9028, 0.2608], ["O", 0.3242, 0.6955, 0.2675], ["N", 0.1494, 0.2014, 0.9739], ["Ge", 0.9068, 0.3452, 0.2875], ["O", 0.7528, 0.5946, 0.2617], ["O", 0.5344, 0.9598, 0.115], ["O", 0.4037, 0.5579, 0.6903], ["N", 0.0412, 0.9746, 0.0078], ["O", 0.3758, 0.2455, 0.4936], ["O", 0.4487, 0.0198, 0.8984], ["Ge", 0.6192, 0.4871, 0.557], ["O", 0.8048, 0.3645, 0.1871], ["N", 0.5318, 0.6313, 0.8972], ["N", 0.7519, 0.4289, 0.5792], ["O", 0.5687, 0.3544, 0.1407], ["O", 0.7311, 0.3154, 0.973], ["Ge", 0.4166, 0.9577, 0.0283], ["Ge", 0.135, 0.2256, 0.2494], ["Ge", 0.0887, 0.3362, 0.6359], ["O", 0.8851, 0.2262, 0.3603], ["Hf", 0.2962, 0.6669, 0.1049], ["N", 0.779, 0.9223, 0.1172], ["O", 0.0593, 0.85, 0.5201], ["O", 0.6081, 0.8543, 0.9184], ["N", 0.0075, 0.6016, 0.2173], ["Ge", 0.7527, 0.09, 0.6853], ["O", 0.0432, 0.0503, 0.4363], ["Ge", 0.572, 0.6061, 0.04], ["Ge", 0.4901, 0.5212, 0.8005], ["Hf", 0.4108, 0.3824, 0.1465], ["O", 0.6712, 0.0779, 0.9611], ["N", 0.203, 0.6951, 0.6969], ["O", 0.7257, 0.2054, 0.603], ["O", 0.5931, 0.6342, 0.576], ["O", 0.5291, 0.3682, 0.5612], ["Ge", 0.1479, 0.9568, 0.467], ["Ge", 0.2508, 0.1805, 0.4984], ["O", 0.0282, 0.8198, 0.8155], ["Ge", 0.6406, 0.8707, 0.0638], ["O", 0.6885, 0.5213, 0.0414], ["Ge", 0.8878, 0.5946, 0.3228], ["O", 0.8363, 0.6612, 0.8391], ["O", 0.4198, 0.4223, 0.8789], ["N", 0.9485, 0.5612, 0.6342], ["O", 0.3489, 0.4959, 0.4733], ["Ge", 0.5715, 0.0848, 0.8484], ["O", 0.5528, 0.5089, 0.4155], ["N", 0.9099, 0.4603, 0.3847], ["N", 0.3894, 0.7833, 0.7688], ["Ge", 0.0359, 0.1325, 0.0427], ["Ge", 0.7718, 0.1822, 0.9453], ["O", 0.7971, 0.1859, 0.7995], ["O", 0.3071, 0.2172, 0.7974], ["Ge", 0.6609, 0.7071, 0.2581], ["O", 0.4432, 0.5552, 0.1026], ["N", 0.9683, 0.8406, 0.2658], ["O", 0.4028, 0.8091, 0.0059], ["O", 0.0437, 0.5631, 0.8239], ["Ge", 0.0968, 0.584, 0.6856], ["Ge", 0.9844, 0.7857, 0.4135], ["Ge", 0.0918, 0.945, 0.8619], ["Ge", 0.49, 0.7737, 0.8796], ["Ge", 0.9013, 0.5413, 0.7784], ["Ge", 0.1587, 0.9526, 0.1237], ["N", 0.0388, 0.3388, 0.2036], ["N", 0.159, 0.4672, 0.6049], ["N", 0.8899, 0.6846, 0.4407], ["Hf", 0.7104, 0.3318, 0.7221], ["Ge", 0.435, 0.377, 0.4485], ["O", 0.0984, 0.0679, 0.7844], ["N", 0.5556, 0.229, 0.809], ["Ge", 0.2485, 0.7535, 0.8335], ["N", 0.3861, 0.7255, 0.5065], ["N", 0.8871, 0.1252, 0.0199], ["O", 0.8584, 0.0267, 0.613], ["O", 0.2243, 0.892, 0.8776], ["N", 0.2908, 0.0217, 0.0831], ["Ge", 0.2788, 0.1753, 0.0542], ["O", 0.0788, 0.3096, 0.7793], ["O", 0.2583, 0.035, 0.5197], ["O", 0.6066, 0.4658, 0.7359], ["O", 0.171, 0.6544, 0.4453], ["Ge", 0.1648, 0.1987, 0.8212], ["O", 0.2208, 0.8743, 0.369], ["O", 0.2621, 0.2575, 0.1789], ["Ge", 0.8764, 0.9718, 0.0153], ["Hf", 0.8938, 0.1035, 0.4655], ["O", 0.6425, 0.0122, 0.7397], ["O", 0.9417, 0.7483, 0.0358], ["O", 0.1606, 0.4453, 0.3505], ["O", 0.5387, 0.7155, 0.334], ["N", 0.0889, 0.0931, 0.1822]]}, "structure_after_r2scan": {"lattice_angstrom": [[12.091, -0.206, -0.078], [-0.206, 11.876, -0.118], [-0.078, -0.118, 12.017]], "sites_fractional": [["N", 0.1597, 0.8032, 0.1315], ["O", 0.7162, 0.8269, 0.3169], ["O", 0.2448, 0.6664, 0.9403], ["N", 0.4059, 0.2544, 0.0167], ["Ge", 0.9096, 0.7653, 0.8952], ["Ge", 0.4278, 0.2717, 0.8669], ["Ge", 0.5107, 0.6494, 0.4614], ["Ge", 0.2809, 0.7397, 0.397], ["N", 0.6154, 0.7307, 0.1176], ["O", 0.833, 0.4089, 0.795], ["O", 0.9564, 0.3061, 0.5574], ["Ge", 0.705, 0.3928, 0.0924], ["O", 0.1633, 0.2085, 0.6103], ["O", 0.8376, 0.8943, 0.8969], ["Ge", 0.8879, 0.4461, 0.5316], ["Ge", 0.0209, 0.7435, 0.1609], ["Ge", 0.2082, 0.5042, 0.4641], ["O", 0.8332, 0.9998, 0.3772], ["O", 0.1967, 0.5353, 0.1231], ["Ge", 0.3543, 0.6935, 0.6513], ["O", 0.4304, 0.3475, 0.3146], ["Ge", 0.0958, 0.4862, 0.2143], ["O", 0.1785, 0.235, 0.3911], ["Ge", 0.8255, 0.9069, 0.2652], ["O", 0.3201, 0.6964, 0.2663], ["N", 0.1532, 0.2045, 0.9721], ["Ge", 0.9069, 0.3379, 0.2797], ["O", 0.7436, 0.5892, 0.261], ["O", 0.5366, 0.9664, 0.1215], ["O", 0.4122, 0.564, 0.6829], ["N", 0.0407, 0.9777, 0.0079], ["O", 0.3812, 0.2437, 0.5074], ["O", 0.4508, 0.0197, 0.9011], ["Ge", 0.6246, 0.4963, 0.5684], ["O", 0.8247, 0.3824, 0.1691], ["N", 0.5214, 0.6346, 0.9007], ["N", 0.7505, 0.4254, 0.5767], ["O", 0.5855, 0.3487, 0.1556], ["O", 0.7286, 0.3162, 0.97], ["Ge", 0.4187, 0.9643, 0.0335], ["Ge", 0.1437, 0.2324, 0.2517], ["Ge", 0.0848, 0.3273, 0.6309], ["O", 0.8751, 0.215, 0.3434], ["Hf", 0.2879, 0.673, 0.1025], ["N", 0.779, 0.93, 0.1219], ["O", 0.0514, 0.8549, 0.523], ["O", 0.6069, 0.8586, 0.9243], ["N", 0.9976, 0.6021, 0.2205], ["Ge", 0.7517, 0.0868, 0.6821], ["O", 0.0509, 0.0583, 0.4356], ["Ge", 0.565, 0.6053, 0.0408], ["Ge", 0.4931, 0.5245, 0.7958], ["Hf", 0.4291, 0.3741, 0.1574], ["O", 0.6744, 0.0789, 0.9602], ["N", 0.2051, 0.6926, 0.6941], ["O", 0.7167, 0.2005, 0.6013], ["O", 0.6046, 0.6469, 0.5763], ["O", 0.532, 0.3736, 0.5771], ["Ge", 0.1455, 0.9563, 0.4662], ["Ge", 0.2544, 0.1793, 0.5021], ["O", 0.0231, 0.8158, 0.8163], ["Ge", 0.6392, 0.8751, 0.0701], ["O", 0.6796, 0.5211, 0.0325], ["Ge", 0.8794, 0.5895, 0.3224], ["O", 0.8363, 0.6519, 0.8367], ["O", 0.4209, 0.4195, 0.8647], ["N", 0.9515, 0.5508, 0.6304], ["O", 0.3491, 0.4883, 0.4745], ["Ge", 0.5745, 0.0816, 0.8475], ["O", 0.5513, 0.5071, 0.4271], ["N", 0.9084, 0.4539, 0.381], ["N", 0.3885, 0.7902, 0.7707], ["Ge", 0.0393, 0.139, 0.0447], ["Ge", 0.777, 0.1849, 0.9436], ["O", 0.7935, 0.1871, 0.797], ["O", 0.3057, 0.2106, 0.7967], ["Ge", 0.6571, 0.7048, 0.2597], ["O", 0.4426, 0.5441, 0.1075], ["N", 0.9626, 0.8407, 0.2702], ["O", 0.4005, 0.8134, 0.0096], ["O", 0.0452, 0.56, 0.8196], ["Ge", 0.0983, 0.5786, 0.6814], ["Ge", 0.9705, 0.7887, 0.4179], ["Ge", 0.0881, 0.9444, 0.8624], ["Ge", 0.4855, 0.7785, 0.8841], ["Ge", 0.9027, 0.5345, 0.7741], ["Ge", 0.1589, 0.9566, 0.122], ["N", 0.0401, 0.3341, 0.2016], ["N", 0.1551, 0.4594, 0.5979], ["N", 0.8813, 0.679, 0.4444], ["Hf", 0.7009, 0.3273, 0.7187], ["Ge", 0.4419, 0.3754, 0.4584], ["O", 0.0916, 0.066, 0.7831], ["N", 0.5548, 0.2254, 0.8058], ["Ge", 0.2472, 0.7578, 0.8309], ["N", 0.3897, 0.7274, 0.507], ["N", 0.8915, 0.1284, 0.0167], ["O", 0.8641, 0.0359, 0.6144], ["O", 0.2214, 0.8973, 0.8755], ["N", 0.2935, 0.0268, 0.0854], ["Ge", 0.282, 0.18, 0.0517], ["O", 0.0769, 0.3067, 0.7752], ["O", 0.261, 0.0327, 0.5191], ["O", 0.6171, 0.4806, 0.7382], ["O", 0.1753, 0.6483, 0.4512], ["Ge", 0.1632, 0.1984, 0.8193], ["O", 0.2146, 0.8679, 0.372], ["O", 0.2677, 0.2665, 0.1768], ["Ge", 0.877, 0.9723, 0.017], ["Hf", 0.9052, 0.1151, 0.4703], ["O", 0.6424, 0.0064, 0.7384], ["O", 0.9351, 0.7495, 0.0389], ["O", 0.1725, 0.4509, 0.3335], ["O", 0.5351, 0.7075, 0.3336], ["N", 0.096, 0.0975, 0.182]]}, "notes_on_the_results": {"known_limit": "Against 12 measured cases on GaN and SiC, ten of this method's conduction edges were within about 0.8 eV, as often high as low. MgO's was about 3 eV too low, and that of an oxide of Al and Ti 1.5 eV too high. So a change in the barrier for electrons between insulators was no better than predicting none. "}, "run_times": ["r²SCAN and HSE06 on the channel's crystal in our DFT code (8 atoms): 8 s on 16 vCPUs (Intel Xeon).", "melt, quench and vibrations of the glass with PET-MAD, 6 runs (115 atoms): 2,182 to 2,386 s each on 4 vCPUs (AMD EPYC).", "r²SCAN relaxation of the glass in our DFT code, 6 runs (115 atoms): 84 to 651 s each on 16 vCPUs (AMD EPYC, Intel Xeon).", "levels of the glass in our DFT code, once with HSE06 and twice with dielectric-dependent PBE0, 6 runs (115 atoms): 529 to 920 s each on 16 vCPUs (AMD EPYC, Intel Xeon).", "melt and quench of the insulator on the channel with PET-MAD, 10 runs (288 atoms): 850 to 1,805 s each on 16 vCPUs (AMD EPYC, Intel Xeon).", "r²SCAN relaxation of the stack in our DFT code, 10 runs (384 atoms): 177 to 505 s each on 16 vCPUs (AMD EPYC)."]}